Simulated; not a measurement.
{"formula": "Zr2Ti2BiAs", "space_group": "I4mm", "property": "orbital make-up of the electronic states", "method": {"name": "r²SCAN, with Löwdin's projections of the states", "program": "our DFT code", "known_error": "In our tests on 61 crystals, our DFT code and VASP agreed within 0.05 eV on a centre and 1 point on a share nine times in ten, but another choice of orbitals often changes a share by 10 to 60% of itself, and typically moves a centre by 0.1 eV, or by 0.3 for an early metal's d and 0.7 for a metal's p."}, "notes": ["Our DFT code projects the states on free atoms' orbitals, made orthogonal by Löwdin's method, and our own script averages over energy, so counts and shares are approximate.", "A shell's centre is the mean energy of the middle 80% of its filled states, over all its element's atoms, and its marks are the means around their 10% and 90% points. Its count includes its share of the bonds, so a formally empty shell has one too.", "Energies are from the Fermi level, and states are counted down to −17 eV. A shell may have gaps between its marks, so its centre is a mean and needn't be a level. Weight in a distant band can pull a mark far out, and the centre too.", "Densities of states are of both spins, and are converged to about 5%, except beside narrow peaks and in dips. Those at the Fermi level are averaged over about 0.1 eV, so beside a steep edge they take in its tail.", "The rest of the states lies in shells that aren't named, such as most elements' outer s, or in no orbital, as between the atoms. Most metals' empty p shells aren't projected on, so their neighbours' counts and shares take in part of that weight.", "These states are calculated without spin–orbit coupling, which would split Bi 6p."], "caution": "The crystal's structure or ground state is in some doubt; see the notes after the results.", "structure": {"cell": {"a": 3.907, "c": 15.523}, "sites": [["Zr", "2a", 0, 0, 0], ["Zr", "2a", 0, 0, 0.3628], ["Ti", "4b", 0, 0.5, 0.1641], ["Bi", "2a", 0, 0, 0.8022], ["As", "2a", 0, 0, 0.5432]], "relaxed_in": "r²SCAN", "starting_structure": "a calculated one from the Open Quantum Materials Database"}, "values": {"filled_shells": {"Zr 4d": {"electrons_per_atom": 3.2, "centre_eV": -2.18, "lower_mark_eV": -6.1, "upper_mark_eV": -0.5}, "Ti 3d": {"electrons_per_atom": 3.0, "centre_eV": -1.48, "lower_mark_eV": -4.2, "upper_mark_eV": -0.3}, "Bi 6s": {"electrons_per_atom": 1.5, "centre_eV": -12.17, "lower_mark_eV": -12.8, "upper_mark_eV": -10.6}, "Bi 6p": {"electrons_per_atom": 3.6, "centre_eV": -3.9, "lower_mark_eV": -5.5, "upper_mark_eV": -2.3}, "As 4s": {"electrons_per_atom": 1.5, "centre_eV": -12.09, "lower_mark_eV": -12.5, "upper_mark_eV": -11.0}, "As 4p": {"electrons_per_atom": 3.8, "centre_eV": -4.28, "lower_mark_eV": -5.6, "upper_mark_eV": -3.0}}, "states_at_the_fermi_level_per_eV_per_atom": 0.57, "mean_states_per_eV_per_atom_in_ranges_from_the_fermi_level": {"−1.5 to 0 eV": 0.85, "−0.3 to 0 eV": 0.55, "0 to 0.3 eV": 0.62, "0 to 1.5 eV": 0.75}, "shares_at_the_fermi_level_percent": {"Ti 3d": 58, "Zr 4d": 33, "As 4p": 2, "Bi 6p": 2, "the rest": 5}, "states_at_the_fermi_level_per_eV_per_atom_of_its_element": {"Zr 4d": 0.56, "Ti 3d": 1.0, "Bi 6s": 0.004, "Bi 6p": 0.052, "As 4s": 0.007, "As 4p": 0.055}}, "ground_state": {"method": "r²SCAN", "program": "our DFT code", "energy_above_hull_meV_per_atom": 36, "magnetic_order": "antiferromagnetic", "kind_of_order_is_decided_in_this_method": false}, "notes_on_the_results": {"notes": ["Within 1.5 eV of the Fermi level the density of states, per eV and atom and averaged over about 0.1 eV, is highest (1.26) at −1.25 eV. It stays above half of that from −1.93 to −0.58 eV, which reaches beyond those 1.5 eV. Within 1.5 eV of the Fermi level it is lowest (0.53) at −0.05 eV.", "The remaining notes are on the crystal's structure and ground state.", "The magnetic order is undecided, since the lowest states are too close to rank with confidence. Only some starts reach its moments, and DFT often gives such a metal moments that the real one lacks, so this one's may not be real.", "In its magnetic order, a distortion strains the crystal by up to 0.3% and shifts atoms by up to 0.01 Å, which is averaged out in the structure that is given."]}, "run_times": {"this_property": ["Our DFT code, r²SCAN single point with density of states (12 atoms, 405 k-points, 2,601-point k-mesh for the density of states, spin-polarised): 9.9 min on 16 vCPUs (AMD EPYC)."]}}